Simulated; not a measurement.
{"conductor": "Cu (fcc)", "boundary": "Σ33 (118)[1-10] symmetric tilt boundary", "disorientation_deg": 20.1, "series": ["The resistance of grain boundaries in Cu (fcc): symmetric tilt about [1-10]", "The resistance of the Σ33 (118)[1-10] symmetric tilt boundary in cubic conductors"], "method": "Landauer transmission at zero bias between two semi-infinite perfect crystals, from plane-wave PAW DFT in our DFT code, in r²SCAN, PBEsol and LAK (the meta-GGA of Lebeda, Aschebrock and Kümmel), all on one structure. The junction's potential comes from a slab of 270 atoms, with about 15 Å or more of each crystal, k-points that span 38 Å or more, a Gaussian smearing of 0.1 eV and no search for lower electronic states. Each crystal's potential comes from a bulk run of its own. The plane waves fade out smoothly around 450 eV in r²SCAN, 360 eV in PBEsol and 570 eV in LAK. The conductance per area, G, is averaged over the electrons' energies at 300 K, with the atoms at rest, and is summed over 1,521 inequivalent k-points in r²SCAN, which the program refined. With G₁ and G₂ the perfect crystals' ballistic conductances, the specific resistance is 1/G − (1/G₁ + 1/G₂)/2, a formula that takes the arriving electrons' directions to be randomised. 1 fΩ m² is 10⁻¹⁵ Ω m². In r²SCAN, PBEsol and LAK we left out the program's second self-consistent run, at 300 K and on refined k-points.", "structure_found_by": "The clean boundary is flat, ordered and at 0 K. 7,713 trials on interatomic potentials, ranked by the learned potential PET-MAD, proposed its forms. r²SCAN relaxed the best in a periodic bicrystal, whose boundaries are about 17 Å apart, and this is the lowest that ended soundly, or the simplest that ties with it. It was then set between two perfect crystals at r²SCAN's lattice, which were held at the offset of that bicrystal's grains, and r²SCAN relaxed the 30 Å between them again, in a slab with about 7 Å or more of each.", "tests": "On 15 ordered grain boundaries in 11 conductors, 25 Å of each crystal in the slab changed the resistance by at most 0.5%. Relaxing a region about 10 Å thicker around each of those boundaries changed its resistance by at most 2%. As a second code, SIESTA with TBtrans repeated 200 of our smaller ordered boundaries in PBEsol, on the same structures and by the same formula. Of those, 95 had a guest, and 183 were drawn at random. It gave no result on 2 more. Our DFT code's whole resistance differed from SIESTA's by a median 1.3%, and by at most 20%.", "lab_check": "This method missed its lab check. As a share of what measured polycrystals show for each boundary crossed, which is itself uncertain by up to twofold, the median resistance of clean coincidence boundaries was about 90% in Al, 20% in Cu and 20% in Ni. Against less certain measurements it was about 50% in Au and 80% in Mo. Aluminium's coherent twin resisted 9 times as much as in its one measurement, in each of two programs. Earlier studies by this method missed too, as real boundaries in bulk metals resisted more than the calculated ones.", "doubts": ["Some of these results are doubtful; see the notes after them."], "results": {"r²SCAN": {"specific_resistance_fOhm_m2": 0.109, "conductance_per_fOhm_m2": 0.9998, "perfect_crystal's_ballistic_conductance_per_fOhm_m2": 1.12, "percent_of_channels_reflected": 10.9, "program's_estimate_of_the_k_sum's_error_in_the_conductance_percent": 0.2}, "PBEsol": {"specific_resistance_fOhm_m2": 0.109, "conductance_per_fOhm_m2": 1.002, "perfect_crystal's_ballistic_conductance_per_fOhm_m2": 1.13, "percent_of_channels_reflected": 10.9, "program's_estimate_of_the_k_sum's_error_in_the_conductance_percent": 0.2}, "LAK": {"specific_resistance_fOhm_m2": 0.112, "conductance_per_fOhm_m2": 0.9942, "perfect_crystal's_ballistic_conductance_per_fOhm_m2": 1.12, "percent_of_channels_reflected": 11.1, "program's_estimate_of_the_k_sum's_error_in_the_conductance_percent": 0.2}}, "range_across_methods_as_percent_of_their_mean": 3.1, "resistivity_that_one_such_boundary_across_a_line_every_10_nm_would_add_uOhm_cm": {"r²SCAN": 1.09, "PBEsol": 1.09, "LAK": 1.12}, "the_boundary": {"about": "In r²SCAN, for the clean boundary in the periodic bicrystal. A bond joins atoms within 3.05 Å. An atom is disturbed if its neighbours lie, as a root mean square, over a tenth of the shortest bond from their places in either grain. The grains are distorted even in their middles, so the bicrystal's two boundaries interact. ", "lattice_constants_A": [3.576, 3.576, 3.576], "energy_J_m2": 0.694, "excess_volume_A3_per_A2": 0.09, "repeat's_area_A2": 51.9, "the_boundary's_plane_is": "a glide plane", "disturbed_atoms_per_nm2": 65.5, "net_bonds_missing_per_nm2": 3.9, "shortest_distances_A": {"bicrystal": {"Cu–Cu": 2.38}, "bulk": {"Cu–Cu": 2.53}}}, "its_electrons": {"method": "r²SCAN", "percent_reflected_at_0.15_eV_below_the_Fermi_level_at_it_and_0.15_eV_above": [10, 11, 12], "least_and_most_Bader_charge_e": {"between_the_crystals": {"Cu": [-0.04, 0.03]}, "in_the_lower_crystal": {"Cu": 0.0}}}, "structure": {"repeat_in_the_plane_A": [[2.5284, 0.0, 0.0], [0.0, 20.5406, 0.0]], "lower_crystal": {"fills_the_heights_below_A": 2.685, "vectors_A": [[-2.5284, 0.0, 0.0], [0.0, -20.5406, 0.0], [1.2642, -9.0254, 0.2201]], "atoms_A": [["Cu", 1.896, 5.135, 8.737]]}, "atoms_between_A": [["Cu", 0.632, 2.344, 2.79], ["Cu", 1.896, 13.835, 3.007], ["Cu", 0.632, 4.847, 3.24], ["Cu", 1.896, 16.319, 3.442], ["Cu", 0.632, 7.336, 3.684], ["Cu", 1.896, 18.815, 3.876], ["Cu", 0.632, 9.813, 4.126], ["Cu", 1.896, 0.785, 4.316], ["Cu", 0.632, 12.28, 4.565], ["Cu", 1.896, 3.298, 4.759], ["Cu", 0.632, 14.749, 4.982], ["Cu", 1.896, 5.806, 5.228], ["Cu", 0.632, 17.238, 5.401], ["Cu", 1.896, 8.284, 5.688], ["Cu", 0.632, 19.749, 5.825], ["Cu", 1.896, 10.74, 6.136], ["Cu", 0.632, 1.735, 6.267], ["Cu", 1.896, 13.198, 6.558], ["Cu", 0.632, 4.254, 6.728], ["Cu", 1.896, 15.668, 6.948], ["Cu", 0.632, 6.755, 7.234], ["Cu", 1.896, 18.171, 7.34], ["Cu", 0.632, 9.213, 7.716], ["Cu", 1.896, 0.159, 7.758], ["Cu", 0.632, 11.66, 8.152], ["Cu", 1.896, 2.692, 8.215], ["Cu", 0.632, 14.121, 8.543], ["Cu", 1.896, 5.187, 8.712], ["Cu", 0.632, 16.607, 8.889], ["Cu", 0.632, 19.126, 9.258], ["Cu", 1.896, 7.686, 9.275], ["Cu", 0.632, 1.121, 9.683], ["Cu", 1.896, 10.133, 9.762], ["Cu", 0.632, 3.609, 10.195], ["Cu", 1.896, 12.588, 10.158], ["Cu", 1.896, 15.082, 10.498], ["Cu", 0.632, 6.078, 10.704], ["Cu", 1.896, 17.58, 10.8], ["Cu", 1.896, 20.104, 11.16], ["Cu", 0.632, 8.608, 11.357], ["Cu", 1.896, 2.017, 11.655], ["Cu", 0.632, 11.065, 11.805], ["Cu", 1.896, 4.474, 12.206], ["Cu", 0.632, 13.575, 12.112], ["Cu", 0.632, 16.103, 12.424], ["Cu", 1.896, 6.907, 12.683], ["Cu", 0.632, 18.608, 12.678], ["Cu", 0.632, 0.427, 13.145], ["Cu", 1.896, 9.561, 13.481], ["Cu", 0.632, 2.843, 13.65], ["Cu", 1.896, 12.106, 13.766], ["Cu", 1.896, 14.641, 14.017], ["Cu", 0.632, 5.27, 14.266], ["Cu", 1.896, 17.288, 14.285], ["Cu", 0.632, 7.684, 14.606], ["Cu", 0.632, 19.367, 15.082], ["Cu", 1.896, 1.182, 15.129], ["Cu", 0.632, 10.759, 15.496], ["Cu", 1.896, 3.572, 15.654], ["Cu", 0.632, 13.248, 15.69], ["Cu", 0.632, 15.876, 15.793], ["Cu", 1.896, 8.74, 16.328], ["Cu", 1.896, 6.184, 16.325], ["Cu", 1.896, 17.799, 16.788], ["Cu", 1.896, 20.311, 17.031], ["Cu", 0.632, 1.902, 17.32], ["Cu", 0.632, 4.366, 17.548], ["Cu", 1.896, 14.636, 17.398], ["Cu", 1.896, 12.172, 17.626], ["Cu", 0.632, 10.041, 17.916], ["Cu", 0.632, 7.529, 18.158], ["Cu", 0.632, 16.454, 18.621], ["Cu", 0.632, 19.01, 18.618], ["Cu", 1.896, 5.605, 19.153], ["Cu", 1.896, 2.978, 19.256], ["Cu", 0.632, 13.842, 19.292], ["Cu", 1.896, 0.489, 19.45], ["Cu", 0.632, 11.452, 19.817], ["Cu", 1.896, 9.096, 19.864], ["Cu", 1.896, 17.954, 20.341], ["Cu", 0.632, 7.017, 20.661], ["Cu", 1.896, 15.54, 20.68], ["Cu", 0.632, 4.371, 20.929], ["Cu", 0.632, 1.835, 21.18], ["Cu", 1.896, 13.113, 21.296], ["Cu", 0.632, 19.831, 21.465], ["Cu", 1.896, 10.697, 21.802], ["Cu", 1.896, 8.338, 22.268], ["Cu", 0.632, 17.177, 22.263], ["Cu", 1.896, 5.833, 22.522], ["Cu", 1.896, 3.305, 22.834], ["Cu", 0.632, 14.744, 22.74], ["Cu", 1.896, 0.794, 23.141], ["Cu", 0.632, 12.287, 23.291], ["Cu", 1.896, 18.878, 23.589], ["Cu", 0.632, 9.834, 23.786], ["Cu", 0.632, 7.31, 24.146], ["Cu", 1.896, 16.349, 24.242], ["Cu", 0.632, 4.812, 24.448], ["Cu", 0.632, 2.318, 24.788], ["Cu", 1.896, 13.879, 24.751], ["Cu", 0.632, 20.403, 25.184], ["Cu", 1.896, 11.391, 25.264], ["Cu", 0.632, 17.956, 25.671], ["Cu", 1.896, 8.856, 25.689], ["Cu", 1.896, 6.337, 26.057], ["Cu", 0.632, 15.458, 26.235], ["Cu", 1.896, 3.851, 26.403], ["Cu", 0.632, 12.962, 26.731], ["Cu", 1.896, 1.39, 26.794], ["Cu", 0.632, 10.43, 27.188], ["Cu", 1.896, 19.484, 27.23], ["Cu", 0.632, 7.901, 27.606], ["Cu", 1.896, 17.026, 27.712], ["Cu", 0.632, 5.398, 27.999], ["Cu", 1.896, 14.525, 28.219], ["Cu", 0.632, 2.927, 28.389], ["Cu", 1.896, 12.006, 28.68], ["Cu", 0.632, 0.469, 28.81], ["Cu", 1.896, 9.479, 29.121], ["Cu", 0.632, 18.554, 29.258], ["Cu", 1.896, 6.968, 29.545], ["Cu", 0.632, 16.076, 29.718], ["Cu", 1.896, 4.479, 29.964], ["Cu", 0.632, 13.569, 30.187], ["Cu", 1.896, 2.009, 30.381], ["Cu", 0.632, 11.055, 30.63], ["Cu", 1.896, 20.084, 30.82], ["Cu", 0.632, 8.545, 31.071], ["Cu", 1.896, 17.606, 31.262], ["Cu", 0.632, 6.049, 31.504], ["Cu", 1.896, 15.118, 31.706], ["Cu", 0.632, 3.564, 31.939], ["Cu", 1.896, 12.615, 32.156]], "upper_crystal": {"fills_the_heights_above_A": 32.261, "vectors_A": [[2.5284, 0.0, 0.0], [0.0, 20.5406, 0.0], [-1.2642, 9.0254, 0.2201]], "atoms_A": [["Cu", 0.632, 15.405, 26.21]]}}, "notes_on_the_results": {"doubts": ["Its disturbed atoms lie in separate layers, or spread over more than 9 Å, so it may include a fault beside the named boundary, and its values are those of the whole.", "Few or none of the search's random starts led straight to this form, so a lower one may well exist.", "A lower candidate was set aside, since its grains had distorted to their middles or its relaxation hadn't ended.", "The bicrystal in which it was searched was distorted even in its grains' middles, so thicker grains may have another form."]}, "run_times": ["r²SCAN relaxation between two leads, in our DFT code (198 atoms): 342 s on 32 vCPUs (AMD EPYC).", "r²SCAN transmission in our DFT code, in which at least one calculation stopped for want of memory: 583 s on 32 vCPUs (AMD EPYC).", "r²SCAN transmission in our DFT code (270 atoms): 495 s on one H100.", "PBEsol transmission in our DFT code, in which at least one calculation stopped for want of memory (270 atoms): 533 s on 32 vCPUs (AMD EPYC).", "PBEsol transmission in our DFT code (270 atoms): 671 s on one H100.", "LAK transmission in our DFT code, in which at least one calculation stopped for want of memory: 192 s on 32 vCPUs (AMD EPYC).", "LAK transmission in our DFT code (270 atoms): 625 s on one H100."]}